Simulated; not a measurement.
{"formula": "In(OH)3", "space_group": "R-3", "property": "a U for most anions' p and metals' d shells, and the gap", "method": {"name": "ACBN0, starting from the crystal as relaxed in r²SCAN", "program": "Octopus 16.4; Quantum ESPRESSO 7.5", "run_in": "PBEsol+U by ACBN0", "as_run": ["Octopus calculated a U, less its J, for each shell below, from its own orbitals and occupations by ACBN0, self-consistently in PBEsol, without spin or spin–orbit coupling and with no atom moved."], "by_quantity": ["band gap: PBEsol with ACBN0's U's"], "in_general": "ACBN0 gives most anions' p shells and most metals' filled or filling d shells a U, from their Hartree–Fock energy, self-consistently in PBEsol without spin–orbit coupling. Its orbitals aren't orthogonalised, which can change gaps by 1 eV. A magnet starts from its ground state's order, and its orbitals' states aren't searched. On 67 crystals, four magnetic, our tests missed measured gaps by 0.5 eV on average, and by up to 2.4. Octopus calculates the U's and the bands, and Quantum ESPRESSO checks the gap with the same U's. Our own scripts read the gaps from them.", "caveats": ["The real crystal is cubic, with each H in one of two places at random. This is an ordered model of it."]}, "notes": ["Octopus calculated a U, less its J, for each shell below, from its own orbitals and occupations by ACBN0, self-consistently in PBEsol, without spin or spin–orbit coupling and with no atom moved.", "The band edges were sought on the k-mesh, and at the ground state's own edges and nearest valleys."], "structure": {"cell": {"a": 11.324, "c": 6.859}, "sites": [["In", "3a", 0, 0, 0], ["In", "9e", 0.5, 0, 0], ["O", "18f", 0.0074, 0.1629, 0.1759], ["O", "18f", 0.0528, 0.2732, 0.6037], ["H", "18f", 0.0235, 0.5992, 0.6505], ["H", "18f", 0.0734, 0.8807, 0.7382]], "relaxed_in": "r²SCAN", "starting_structure": "a calculated one from the Materials Project"}, "values": {"band_gap_by_ACBN0_in_eV": 5.72, "mean_U_of_the_most_electronegative_anion's_p_shell_by_ACBN0_in_eV": 8.7}, "notes_on_the_results": {"notes": ["Hubbard U: In1 4d 9.18, In2 4d 8.90, O1 2p 8.71 and O2 2p 8.66 eV. No other shell gets one. A state counts towards a U by its share on that shell, so the U is smaller, often by half, where the shell's band mixes with another.", "Band gap: those U's give 5.72 eV (Quantum ESPRESSO, which checks it, gives 5.76 eV). It is indirect, and the least direct one is 5.88 eV. In plain PBEsol, on the same structure, the gap is 2.91 eV."]}, "run_times": {"this_calculation": ["Octopus, PBEsol ACBN0 self-consistent DFT+U ground state with a second run without U (28 atoms, 2×2×2 k-mesh, 40×42×42 real-space grid): 18 min on 16 vCPUs (AMD EPYC)."]}}